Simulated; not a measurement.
{"formula": "Fe2GaSi", "space_group": "Pm-3m", "property": "plasma frequency and Fermi velocity", "method": {"name": "r²SCAN", "program": "The DFT code and BoltzTraP2 26.3.1", "known_error": "In our tests on 28 metals, its plasma frequencies missed the measured ones by 13% in the median and were mostly too high, most of all in the magnets Fe and FeSn, at 1.7 and 2.6 times the measured."}, "notes": ["BoltzTraP2 interpolated the bands from 140 irreducible k-points. The sums over the Fermi surface are at 300 K, without spin–orbit coupling. The plasma frequency is Drude's, unscreened. All electrons are taken to have one mean free path λ, which isn't calculated. Correlations that make electrons heavier are left out.", "These are the figures of the magnetic order that is given, and can change much with that order.", "The remaining notes are on the crystal's structure and ground state.", "r²SCAN puts the magnetic metals Cr, Fe and Co too low in energy beside many of their compounds, so one that has been made can seem unstable, most of all where that element is among its competing phases."], "caution": "The crystal's structure or ground state is in some doubt; see the notes after the results.", "structure": {"cell": {"a": 5.581}, "sites": [["Fe", "8g", 0.258, 0.258, 0.258], ["Ga", "1a", 0, 0, 0], ["Ga", "3d", 0.5, 0, 0], ["Si", "1b", 0.5, 0.5, 0.5], ["Si", "3c", 0, 0.5, 0.5]], "relaxed_in": "r²SCAN", "starting_structure": "a calculated one from the Open Quantum Materials Database"}, "values": {"plasma_frequency_eV": 4.79, "rms_fermi_velocity_1e5_m_per_s": 3.71, "resistivity_times_mean_free_path_1e-16_ohm_m2": 9.4, "spin_polarisation_of_current_percent": 5}, "ground_state": {"method": "r²SCAN", "program": "dft", "energy_above_hull_meV_per_atom": 150, "magnetic_order": "ferromagnetic", "kind_of_order_is_decided_in_this_method": false}, "notes_on_the_results": {"notes": ["The mean plasma frequency is 3.47 eV for the majority spin and 3.30 eV for the minority spin, which add in squares. In these sums the two spins have 0.14 and 0.55 states per eV and atom, with root-mean-square velocities of 5.99 and 2.86 × 10⁵ m/s. With one relaxation time, the current's spin polarisation is 5%, in favour of the majority spin.", "The remaining notes are on the crystal's structure and ground state.", "The magnetic order is undecided, since the lowest states are too close to rank with confidence. DFT often gives a metal weak moments that the real one lacks, so this one's may not be real."]}, "run_times": {"this_property": ["r²SCAN single point with band energies, 5 runs (16 atoms, 686 k-points, spin-polarised): from 10 s (bands at 28 k-points) to 46 s (bands at 320 k-points) on 16 vCPUs (AMD EPYC), summing to 2.2 min.", "BoltzTraP2, band interpolation and Boltzmann transport, 3 runs (16 atoms, 20 bands): from 8 s (28 irreducible k-points) to 8 s (140 irreducible k-points) on 4 vCPUs (AMD EPYC), summing to 24 s.", "Together these used 37 vCPU-minutes."]}}